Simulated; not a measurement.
{"material": "amorphous C₆₀Si₄₀ at 2.815 g/cm³", "nominal_atomic_percent": {"C": 60.0, "Si": 40.0}, "how_its_cells_were_made": "Learned potentials (NEPs) cooled 6 melts of about 100 atoms (starting temperature 4000 to 4300 K) at 9.1 to 570 K/ps, at the stated density. Of several coolings of each, the amorphous one of lowest energy was annealed by the learned potential PET-MAD. The amorphous ones were 6 from the NEP fitted to PBEsol. VASP, in r²SCAN+rVV10 without spin, then relaxed each glass's atoms at 0 K. Springs hindered gas molecules from forming while it was hot. The density is an input. So fast a quench leaves far more dangling bonds than a real film has, and the composition may really crystallise or unmix.", "cell": "Number 4 of 6. One cell's values scatter about the glass's.", "atoms_in_the_cell": {"C": 60, "Si": 40}, "structure": {"method": "A learned potential's quench, last relaxed in r²SCAN+rVV10 by our DFT code.", "cubic_cell_side_angstrom": 10.284, "positions_angstrom": {"C": [[1.61, 6.62, 2.56], [3.3, 2.06, 10.16], [0.54, 0.02, 7.63], [0.97, 3.67, 10.13], [0.07, 7.19, 6.64], [10.15, 1.24, 7.76], [9.45, 6.74, 9.7], [5.81, 3.76, 4.6], [0.67, 3.23, 6.44], [8.93, 1.47, 6.94], [3.67, 3.39, 6.88], [9.61, 2.61, 3.59], [7.34, 8.32, 0.71], [1.21, 2.36, 5.43], [6.93, 6.02, 2.68], [6.27, 0.8, 5.85], [4.72, 8.73, 4.84], [1.78, 9.94, 2.05], [5.6, 6.83, 2.46], [9.09, 4.65, 7.62], [1.71, 5.46, 8.48], [3.78, 4.32, 0.95], [3.84, 1.39, 4.09], [9.61, 1.25, 0.64], [6.61, 9.98, 3.06], [8.6, 4.34, 0.67], [9.36, 5.85, 0.74], [7.22, 6.51, 5.8], [3.14, 7.15, 6.58], [9.76, 6.19, 3.88], [5.95, 8.97, 7.82], [3.78, 3.51, 10.11], [2.19, 2.91, 2.1], [2.07, 8.47, 9.42], [8.8, 9.13, 5.38], [6.42, 4.57, 8.49], [2.26, 1.39, 9.56], [2.98, 7.13, 2.34], [8.43, 8.8, 8.93], [0.67, 2.0, 4.19], [8.1, 9.3, 0.1], [5.58, 1.58, 8.81], [5.95, 2.42, 1.68], [4.74, 9.48, 0.61], [1.02, 3.55, 1.37], [6.97, 7.28, 9.99], [7.45, 9.61, 8.1], [8.59, 2.61, 6.29], [1.57, 9.2, 5.0], [1.46, 4.89, 9.78], [9.54, 8.88, 2.64], [8.14, 0.55, 0.42], [3.38, 3.56, 2.15], [8.1, 7.25, 9.0], [4.33, 6.38, 5.83], [9.53, 3.79, 6.35], [3.38, 0.2, 6.98], [0.96, 6.52, 3.83], [4.35, 6.69, 9.65], [8.33, 1.63, 3.64]], "Si": [[10.25, 6.04, 8.12], [2.91, 8.89, 0.95], [5.97, 5.71, 9.88], [6.83, 4.47, 1.37], [8.42, 9.91, 3.74], [1.0, 8.84, 3.37], [2.2, 10.15, 8.48], [2.0, 4.36, 6.97], [0.03, 8.52, 9.6], [8.93, 7.24, 5.42], [0.24, 9.1, 6.22], [5.37, 8.26, 9.47], [4.77, 2.81, 3.17], [5.19, 0.38, 7.39], [5.72, 7.69, 6.12], [7.06, 5.18, 4.35], [0.05, 9.89, 1.23], [7.42, 1.26, 9.03], [9.64, 2.9, 1.69], [9.24, 4.37, 4.48], [7.11, 2.3, 5.11], [4.17, 6.17, 1.22], [4.32, 7.23, 3.8], [7.88, 10.27, 6.48], [1.57, 6.44, 5.73], [0.88, 5.46, 1.19], [4.93, 1.21, 0.29], [7.25, 1.18, 2.09], [5.31, 0.1, 4.37], [7.58, 5.8, 7.53], [6.0, 8.7, 1.9], [8.75, 6.86, 2.32], [3.15, 8.96, 5.85], [3.02, 1.77, 5.87], [8.14, 3.71, 9.09], [0.48, 2.01, 9.4], [4.87, 3.36, 8.49], [2.85, 6.93, 8.53], [2.09, 1.3, 3.1], [4.6, 4.53, 5.79]]}}, "density": {"method": "It's an input.", "g_per_cm3": 2.81}, "pressure": {"method": "The static pressure at that density, in r²SCAN+rVV10 by our DFT code.", "known_error": "It was within 1.5 GPa of VASP's in 19 films. It depends on the quench, and isn't a prediction of a deposited film's stress.", "gpa": -8.4}, "thermal_conductivity": {"method": "Calculated by the harmonic theory of Allen and Feldman, in r²SCAN+rVV10 without spin, by our plane-wave PAW DFT code. That relaxed the cell's atoms again at its volume, to 0.003 eV/Å, and found its force constants by perturbation theory, at 500 eV and the k-point (¼, ¼, ¼). They were interpolated to 4×4×4 wavevectors. The long-ranged forces of the Born charges are left out in this cell, where the filled and empty levels at that k-point, which may be a defect's, lie within 0.5 eV, and the levels there are smeared by 0.05 eV. A mode's diffusivity sums its couplings to the others by the heat flux, and we gave that sum's delta function a Gaussian's standard deviation of 1.8 meV, which is four spacings of the lower half of the modes. The modes have Bose–Einstein statistics, and the structure is frozen at every temperature. Anharmonicity, the long free paths of sound waves, any electrons' heat and a film's interfaces are left out.", "known_error": "It failed its check, and can read far too low. For 17 films of silicon nitride, silicon and carbon at room temperature, it gave a median 0.7 of the measured value, and 0.4 to 1.0 for eight in ten. It told them apart no better than one constant does. Hydrogenated silicon came out at a third of the measured value, and a bulk diamond-like carbon at under a tenth. Three carbon films read 0.8 to 1.5 at room temperature, and 0.4 to 0.9 at 100 K.", "cautions": ["Some of these results are doubtful; see the notes after them."], "at_300_k_w_per_m_k": 1.31, "along_x_y_and_z_at_300_k_w_per_m_k": [1.4, 1.25, 1.3], "by_temperature_w_per_m_k": {"100 K": 0.529, "150 K": 0.842, "200 K": 1.06, "250 K": 1.21, "300 K": 1.31, "400 K": 1.44, "500 K": 1.51, "600 K": 1.55}, "notes_on_the_results": {"cautions": ["In this cell, halving or doubling the Gaussian changes the value at 300 K by 14%.", "In this cell, halving or doubling the Gaussian changes the value at 100 K by 30%."]}}, "run_times": ["r²SCAN+rVV10 relaxation, perturbation theory and Allen–Feldman sums in our DFT code (100 atoms): 506 s on 16 vCPUs (AMD EPYC)."]}